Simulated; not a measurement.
{"formula": "La6OsI10", "space_group": "P-1", "property": "surface energy and band edges", "of": {"face": "(0 0 1)", "termination": "I, with I at 0.94 Å and I at 1.71 Å beneath it as cut"}, "method": {"name": "r²SCAN+rVV10 on a slab, with HSE06 for the band edges that are marked so", "program": "dft", "known_error": "In our tests on ten faces, ionisation energies were on average 0.4 eV off in HSE06 and 0.8 in r²SCAN, and up to 1.1 and 1.7 too low (MgO), and seven faces' affinities 0.3 and 0.4 eV off on average, and up to 0.9 and 1.2; the surface energy is untested."}, "notes": ["The cut breaks 2.6 La–I (3.39 Å) bonds per nm², for the two new faces together.", "The slab is bare and stoichiometric. A learned potential (PET-OMat) chose its cut and starting positions, from which r²SCAN+rVV10 relaxed it, with its middle held. A reconstruction may have been missed.", "The values leave out spin–orbit coupling."], "caution": "The crystal's structure or ground state is in some doubt; see the notes after the results.", "values": {"surface_energy_J_per_m2": 0.17, "ionisation_energy_eV": 4.05, "electron_affinity_eV": 3.73, "ionisation_energy_hse06_eV": 4.27, "electron_affinity_hse06_eV": 3.57, "tensile_surface_stress_averaged_over_directions_N_per_m": 0.0, "outer_atoms_move_out_from_slab_middle_A": {"I": 0.0}}, "structure": {"cell": {"a": 8.058, "b": 9.845, "c": 10.115, "alpha": 108.56, "beta": 97.67, "gamma": 105.92}, "sites": [["La", "2i", 0.0271, 0.7239, 0.9186], ["La", "2i", 0.1196, 0.0418, 0.7468], ["La", "2i", 0.3732, 0.144, 0.1804], ["Os", "1a", 0, 0, 0], ["I", "2i", 0.0895, 0.3731, 0.8164], ["I", "2i", 0.1929, 0.7235, 0.6373], ["I", "2i", 0.2763, 0.087, 0.4637], ["I", "2i", 0.368, 0.4765, 0.2796], ["I", "2i", 0.4488, 0.8134, 0.091]], "relaxed_in": "r²SCAN+rVV10", "starting_structure": "a measured one from the Crystallography Open Database", "slab": {"atoms": 51, "thickness_A": 27.9, "surface_cell": {"a": 8.06, "b": 9.84, "gamma": 105.9}}}, "ground_state": {"method": "r²SCAN+rVV10", "program": "dft", "energy_above_hull_meV_per_atom": 0, "magnetic_order": "none"}, "notes_on_the_results": {"notes": ["The band edges in HSE06 rest on its gap for the crystal, of 0.71 eV. In our tests on eight semiconductors of Ru or Ir, HSE06's gaps were 0.3 eV wider than measured on average, and r²SCAN's were the nearer in six.", "The remaining notes are on the crystal's structure and ground state.", "In r²SCAN+rVV10, a gap as narrow as this crystal's is often half the real one, or less."]}, "run_times": {"this_property": ["The learned potential PET-OMat, first guess at the structure, which DFT may not use (17 atoms): 15 s on 4 vCPUs (AMD EPYC).", "The learned potential PET-OMat, screening and relaxations of candidate slabs, 3 runs (at most 128 atoms): from 30 s (1 face) to 4.3 min (20 faces) on 16 vCPUs, summing to 6.1 min.", "r²SCAN+rVV10 relaxation in a fixed cell, 6 runs (cell with vacuum): from 80 s (34 atoms, 6 k-points, 8 steps) to 3.3 min (51 atoms, 6 k-points, 5 steps) on 16 vCPUs (Intel Xeon), summing to 11 min.", "r²SCAN+rVV10 single point, 12 runs: from 19 s (17 atoms, 56 k-points) to 2.8 min (51 atoms, 8 k-points, cell with vacuum) on 16 vCPUs (Intel Xeon), summing to 12 min.", "r²SCAN+rVV10 single point with band energies, 4 runs: from 23 s (17 atoms, 36 k-points, bands at 1 k-point) to 3.9 min (51 atoms, 8 k-points, bands at 17 k-points, cell with vacuum) on 16 vCPUs (Intel Xeon), summing to 11 min.", "HSE06 single point with band energies (17 atoms, 12 k-points, bands at 3 k-points): 24 s on 32 vCPUs (Intel Xeon).", "HSE06 single point (17 atoms, 12 k-points): 4.4 min on 32 vCPUs (AMD EPYC).", "HSE06 single point, 3 runs (34 atoms, cell with vacuum): from 1.9 min (4 k-points) to 2.6 min (2 k-points) on 16 vCPUs (Intel Xeon), summing to 6.9 min.", "Together these used 15 vCPU-hours.", "These runs were for 3 cuts of its faces together."]}}